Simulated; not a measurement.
{"formula": "NiPd2Cu", "space_group": "P4/mmm", "property": "orbital make-up of the electronic states", "method": {"name": "r²SCAN, with Löwdin's projections of the states", "program": "our DFT code", "known_error": "In our tests on 61 crystals, our DFT code and VASP agreed within 0.05 eV on a centre and 1 point on a share nine times in ten, but another choice of orbitals often changes a share by 10 to 60% of itself, and typically moves a centre by 0.1 eV, or by 0.3 for an early metal's d and 0.7 for a metal's p."}, "notes": ["Our DFT code projects the states on free atoms' orbitals, made orthogonal by Löwdin's method, and our own script averages over energy, so counts and shares are approximate.", "A shell's centre is the mean energy of the middle 80% of its filled states, over all its element's atoms, and its marks are the means around their 10% and 90% points. Its count includes its share of the bonds, so a formally empty shell has one too.", "Energies are from the Fermi level, and states are counted down to −12 eV. A shell may have gaps between its marks, so its centre is a mean and needn't be a level. Weight in a distant band can pull a mark far out, and the centre too.", "Densities of states are of both spins, and are converged to about 5%, except beside narrow peaks and in dips. Those at the Fermi level are averaged over about 0.1 eV, so beside a steep edge they take in its tail.", "The rest of the states lies in shells that aren't named, such as most elements' outer s, or in no orbital, as between the atoms. Most metals' empty p shells aren't projected on, so their neighbours' counts and shares take in part of that weight.", "The remaining notes are on the crystal's structure and ground state.", "r²SCAN can give a metal moments that are too large, or that the real one lacks, and can choose the wrong order."], "structure": {"cell": {"a": 3.885, "c": 3.468}, "sites": [["Ni", "1a", 0, 0, 0], ["Pd", "2e", 0, 0.5, 0.5], ["Cu", "1c", 0.5, 0.5, 0]], "relaxed_in": "r²SCAN", "starting_structure": "a calculated one from the Alexandria database"}, "values": {"filled_shells": {"Ni 3d": {"electrons_per_atom": 8.7, "centre_eV": -1.72, "lower_mark_eV": -3.9, "upper_mark_eV": -0.4}, "Pd 4d": {"electrons_per_atom": 9.4, "centre_eV": -2.96, "lower_mark_eV": -4.9, "upper_mark_eV": -0.8}, "Cu 3d": {"electrons_per_atom": 9.8, "centre_eV": -2.29, "lower_mark_eV": -4.1, "upper_mark_eV": -0.9}}, "states_at_the_fermi_level_per_eV_per_atom": 0.67, "mean_states_per_eV_per_atom_in_ranges_from_the_fermi_level": {"−1.5 to 0 eV": 1.85, "−0.3 to 0 eV": 0.84, "0 to 0.3 eV": 0.66, "0 to 1.5 eV": 0.44}, "shares_at_the_fermi_level_percent": {"Ni 3d": 47, "Pd 4d": 29, "Cu 3d": 7, "the rest": 17}, "states_at_the_fermi_level_per_eV_per_atom_of_its_element": {"Ni 3d": 1.27, "Pd 4d": 0.4, "Cu 3d": 0.18}}, "ground_state": {"method": "r²SCAN", "program": "our DFT code", "energy_above_hull_meV_per_atom": 43, "magnetic_order": "ferromagnetic"}, "notes_on_the_results": {"notes": ["Within 1.5 eV of the Fermi level the density of states, per eV and atom and averaged over about 0.1 eV, is highest (2.44) at −0.60 eV. Within 1.5 eV of the Fermi level it is lowest (0.23) at the upper end of that range."]}, "run_times": {"this_property": ["Our DFT code, r²SCAN single point with density of states (4 atoms, 810 k-points, 5,491-point k-mesh for the density of states, spin-polarised): 39 s on 4 vCPUs (AMD EPYC)."]}}